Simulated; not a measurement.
{"formula": "LaNiO2", "space_group": "P4/mmm", "property": "the elastic constants, and the bulk, shear and Young's moduli, in HSE06", "method": {"name": "small strains in HSE06, starting from the crystal as relaxed in HSE06", "program": "dft", "run_in": "HSE06", "in_general": "The crystal is relaxed in HSE06, with D3 dispersion if its ground state is in HSE06+D3 or has layers, chains or molecules, and strained slightly along each independent direction, in its magnetic order. Each cell's atoms are relaxed on a coarse k-mesh, and r²SCAN's change of stress on a fine one corrects for that, except in magnetic, correlated or nearly gapless insulators. The moduli are Hill's means at 0 K. The DFT code relaxes the crystal and each strained cell's atoms, and gives the stresses. Our own scripts combine them and fit the constants.", "caveats": ["Those differ slightly, which adds to the error of any difference between the runs, and can by itself fail a check."]}, "values": {"bulk_modulus_in_HSE06_in_GPa": 156, "shear_modulus_in_HSE06_in_GPa": 71, "Young's_modulus_in_HSE06_in_GPa": 186}, "structure": {"cell": {"a": 3.97, "c": 3.33}, "sites": [["La", "1a", 0, 0, 0], ["Ni", "1d", 0.5, 0.5, 0.5], ["O", "2e", 0, 0.5, 0.5]], "relaxed_in": "HSE06", "starting_structure": "a calculated one from the Materials Project"}, "notes_on_the_results": {"notes": ["The DFT code strained the relaxed crystal in HSE06. Its largest moment is 1.11 μB. Its stresses are corrected for a coarse k-mesh by runs of r²SCAN. r²SCAN has next to no gap there, so a second coarse mesh checks that correction.", "Elastic constants in GPa (atoms relaxed under strains of about 2%, x along a and y in the plane of a and b): C₁₁ = 325, C₁₂ = 139, C₁₃ = 58.6, C₃₃ = 269, C₄₄ = 40.7, C₆₆ = 93.8.", "A polycrystal, by Hill's mean: bulk modulus 156 GPa, shear modulus 71.4 GPa, Young's modulus 186 GPa, Poisson's ratio 0.30.", "With 250 k-points on the coarse mesh in place of 128, the bulk and shear moduli are 156 and 70.9 GPa, and single strains' stiffnesses move by up to 2%.", "Held at HSE06's lattice and not its own, and with its atoms relaxed, r²SCAN gives a bulk modulus of 159 GPa and a shear modulus of 73.2 GPa."], "on_the_method": {"caveats": ["The DFT code strained the relaxed crystal in HSE06. Its largest moment is 1.11 μB. Its stresses are corrected for a coarse k-mesh by runs of r²SCAN.", "With 250 k-points on the coarse mesh in place of 128, the bulk and shear moduli are 156 and 70.9 GPa, and single strains' stiffnesses move by up to 2%."]}}, "run_times": {"this_calculation": ["r²SCAN relaxation in a fixed cell for the elastic constants, 5 runs (8 atoms, 2,880 k-points, spin-polarised, 3 steps): 1.7 to 6.1 min each on 16 vCPUs, summing to 20 min.", "HSE06 relaxation in a fixed cell for the elastic constants, 5 runs (8 atoms, 128 k-points, spin-polarised, 3 steps): 4.8 to 13 min each on 16 vCPUs, summing to 34 min.", "r²SCAN single point for the elastic constants, 9 runs (8 atoms, spin-polarised): from 34 s (128 k-points) to 78 s (250 k-points) on 4 vCPUs (Intel Xeon), summing to 8.4 min.", "r²SCAN single point for the elastic constants, 5 runs (8 atoms, 2,880 k-points, spin-polarised): 48 s to 2.6 min each on 16 vCPUs, summing to 8.2 min.", "HSE06 single point for the elastic constants, 4 runs (8 atoms, 250 k-points, spin-polarised): 2.9 to 7.8 min each on 16 vCPUs, summing to 23 min.", "Together these used 24 vCPU-hours."]}}